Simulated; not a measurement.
{"series": "On surfaces of ZrF₄, a metal atom takes 2 OCH₃ in exchange for the surface's halide", "what_changes": "the face or the site", "about": "These values are gathered from the members' own records, and the series may have further members that aren't given here. A pair of members is compared in the methods that have both. The methods disagree on it if two put it in opposite orders, each by more than any stated margin, and it's otherwise too close to tell if one is within that margin. Signs are counted likewise. A percentage is null where the mean size is within the margin. Agreement between methods doesn't show that they're right.", "quantities": [{"quantity": "the energy to take up the last ligand from its acid, in eV", "methods_and_checks": ["A model of a step in thermal atomic layer etching. Materials and reagents are varied systematically, so this pair needn't be a known or workable etch. Each value is the energy of its equation's right side less the left, so a large positive one is a very unfavourable step. What isn't in square brackets is a gas. Each gas is the one written molecule, though some would condense or form dimers, as those of Al and Ga do strongly. Plane-wave PAW DFT, with no zero-point terms. Learned potentials proposed the structures, r²SCAN+rVV10 converged them, and any other method is a single point on those. RPBE has no dispersion term, so can put a state that dispersion binds, as it does a large adsorbed molecule, far too high. This sort missed our check against the temperatures at which chlorosilanes and TiCl₄ begin to etch fluoride powders, which tests only an order. Over 17 cases, the energy of an atom's whole removal from one flat face in r²SCAN+rVV10 put 28 of 38 like pairs (74%) in the measured order, where the mark was 75% and chance gives 50%. Those cases rest on seven slabs, and no other ligand or sort of surface was tested. With two or more ligands on the atom, one search alone can miss a far lower form. "], "members": [{"member": "amorphous ZrF₄", "note": "[Zr with 1 OCH₃] + CH₃OH → [Zr with 2 OCH₃] + HF. Its own record lists a doubt.", "r²SCAN+rVV10": 0.22, "HSE06-D3(BJ)": 0.12, "rev-vdW-DF2": 0.17, "RPBE": 0.5, "ωB97M-V": 0.22}, {"member": "β-ZrF₄(-111)", "note": "[Zr with 1 OCH₃] + CH₃OH → [Zr with 2 OCH₃] + HF.", "r²SCAN+rVV10": 0.29, "HSE06-D3(BJ)": 0.3, "rev-vdW-DF2": 0.3, "RPBE": 0.75, "ωB97M-V": 0.28}, {"member": "β-ZrF₄(100)", "note": "[Zr with 1 OCH₃] + CH₃OH → [Zr with 2 OCH₃] + HF.", "r²SCAN+rVV10": 0.28, "HSE06-D3(BJ)": 0.27, "rev-vdW-DF2": 0.26, "RPBE": 0.57, "ωB97M-V": 0.27}, {"member": "β-ZrF₄(100) with one added ZrF₄ unit", "note": "[Zr with 1 OCH₃] + CH₃OH → [Zr with 2 OCH₃] + HF. It starts from a rebuilt surface, 0.06 eV below the prepared one in r²SCAN+rVV10, in which the Zr atom has 6 F as neighbours. HSE06-D3(BJ), rev-vdW-DF2 and above all RPBE put the prepared surface below the rebuilt one, which shifts their values wherever only one side is rebuilt.", "r²SCAN+rVV10": 0.12, "HSE06-D3(BJ)": 0.07, "rev-vdW-DF2": 0.09, "RPBE": 0.27, "ωB97M-V": 0.11}], "agreement": {"margin": 0.03, "all methods but RPBE": {"on_each_member's_sign": {"agree": 4, "disagree": 0}, "on_each_pair's_order": {"agree": 5, "disagree": 0, "too_close_to_tell": 1}}, "all methods": {"on_each_member's_sign": {"agree": 4, "disagree": 0}, "on_each_pair's_order": {"agree": 5, "disagree": 0, "too_close_to_tell": 1}}, "HSE06-D3(BJ) against r²SCAN+rVV10": {"on_each_member's_sign": {"agree": 4, "disagree": 0}, "on_each_pair's_order": {"agree": 5, "disagree": 0, "too_close_to_tell": 1}, "mean_difference": -0.0375, "mean_absolute_difference_as_percent_of_the_mean_size": 18.7, "mean_absolute_difference_in_changes_between_members_as_percent_of_their_mean_size": 64.9}, "rev-vdW-DF2 against r²SCAN+rVV10": {"on_each_member's_sign": {"agree": 4, "disagree": 0}, "on_each_pair's_order": {"agree": 5, "disagree": 0, "too_close_to_tell": 1}, "mean_difference": -0.0225, "mean_absolute_difference_as_percent_of_the_mean_size": 12.1, "mean_absolute_difference_in_changes_between_members_as_percent_of_their_mean_size": 33.3}, "ωB97M-V against r²SCAN+rVV10": {"on_each_member's_sign": {"agree": 4, "disagree": 0}, "on_each_pair's_order": {"agree": 5, "disagree": 0, "too_close_to_tell": 1}, "mean_difference": -0.0075, "mean_absolute_difference_as_percent_of_the_mean_size": 3.3, "mean_absolute_difference_in_changes_between_members_as_percent_of_their_mean_size": 5.3}, "RPBE against r²SCAN+rVV10": {"on_each_member's_sign": {"agree": 4, "disagree": 0}, "on_each_pair's_order": {"agree": 5, "disagree": 0, "too_close_to_tell": 1}, "mean_difference": 0.295, "mean_absolute_difference_as_percent_of_the_mean_size": 129.7, "mean_absolute_difference_in_changes_between_members_as_percent_of_their_mean_size": 164.9}}}, {"quantity": "the energy for the atom to leave with its ligands, in eV", "methods_and_checks": ["A model of a step in thermal atomic layer etching. Materials and reagents are varied systematically, so this pair needn't be a known or workable etch. Each value is the energy of its equation's right side less the left, so a large positive one is a very unfavourable step. What isn't in square brackets is a gas. Each gas is the one written molecule, though some would condense or form dimers, as those of Al and Ga do strongly. Plane-wave PAW DFT, with no zero-point terms. Learned potentials proposed the structures, r²SCAN+rVV10 converged them, and any other method is a single point on those. RPBE has no dispersion term, so can put a state that dispersion binds, as it does a large adsorbed molecule, far too high. This sort missed our check against the temperatures at which chlorosilanes and TiCl₄ begin to etch fluoride powders, which tests only an order. Over 17 cases, the energy of an atom's whole removal from one flat face in r²SCAN+rVV10 put 28 of 38 like pairs (74%) in the measured order, where the mark was 75% and chance gives 50%. Those cases rest on seven slabs, and no other ligand or sort of surface was tested. With two or more ligands on the atom, one search alone can miss a far lower form. "], "members": [{"member": "amorphous ZrF₄", "note": "[Zr with 2 OCH₃] → [vacancy] + ZrF₂(OCH₃)₂. Its own record lists a doubt.", "r²SCAN+rVV10": 3.56, "HSE06-D3(BJ)": 3.37, "rev-vdW-DF2": 2.98, "ωB97M-V": 3.52}, {"member": "β-ZrF₄(-111)", "note": "[Zr with 2 OCH₃] → [vacancy] + ZrF₂(OCH₃)₂.", "r²SCAN+rVV10": 3.19, "HSE06-D3(BJ)": 2.8, "rev-vdW-DF2": 2.43, "RPBE": 0.5, "ωB97M-V": 3.16}, {"member": "β-ZrF₄(100)", "note": "[Zr with 2 OCH₃] → [vacancy] + ZrF₂(OCH₃)₂.", "r²SCAN+rVV10": 4.05, "HSE06-D3(BJ)": 3.66, "rev-vdW-DF2": 3.15, "RPBE": 0.86, "ωB97M-V": 4.07}, {"member": "β-ZrF₄(100) with one added ZrF₄ unit", "note": "[Zr with 2 OCH₃] → [vacancy] + ZrF₂(OCH₃)₂. It starts from a rebuilt surface, 0.06 eV below the prepared one in r²SCAN+rVV10, in which the Zr atom has 6 F as neighbours. HSE06-D3(BJ), rev-vdW-DF2 and above all RPBE put the prepared surface below the rebuilt one, which shifts their values wherever only one side is rebuilt.", "r²SCAN+rVV10": 2.71, "HSE06-D3(BJ)": 2.27, "rev-vdW-DF2": 1.98, "RPBE": -0.03, "ωB97M-V": 2.69}]}, {"quantity": "the energy of the whole removal from this site, in eV", "methods_and_checks": ["A model of a step in thermal atomic layer etching. Materials and reagents are varied systematically, so this pair needn't be a known or workable etch. Each value is the energy of its equation's right side less the left, so a large positive one is a very unfavourable step. What isn't in square brackets is a gas. Each gas is the one written molecule, though some would condense or form dimers, as those of Al and Ga do strongly. Plane-wave PAW DFT, with no zero-point terms. Learned potentials proposed the structures, r²SCAN+rVV10 converged them, and any other method is a single point on those. RPBE has no dispersion term, so can put a state that dispersion binds, as it does a large adsorbed molecule, far too high. This sort missed our check against the temperatures at which chlorosilanes and TiCl₄ begin to etch fluoride powders, which tests only an order. Over 17 cases, the energy of an atom's whole removal from one flat face in r²SCAN+rVV10 put 28 of 38 like pairs (74%) in the measured order, where the mark was 75% and chance gives 50%. Those cases rest on seven slabs, and no other ligand or sort of surface was tested. With two or more ligands on the atom, one search alone can miss a far lower form. "], "members": [{"member": "amorphous ZrF₄", "note": "[surface] + 2 CH₃OH → [vacancy] + ZrF₂(OCH₃)₂ + 2 HF. Its own record lists a doubt.", "r²SCAN+rVV10": 3.81, "HSE06-D3(BJ)": 3.46, "rev-vdW-DF2": 3.16, "ωB97M-V": 3.76}, {"member": "β-ZrF₄(-111)", "note": "[surface] + 2 CH₃OH → [vacancy] + ZrF₂(OCH₃)₂ + 2 HF.", "r²SCAN+rVV10": 3.58, "HSE06-D3(BJ)": 3.15, "rev-vdW-DF2": 2.79, "RPBE": 1.45, "ωB97M-V": 3.53}, {"member": "β-ZrF₄(100)", "note": "[surface] + 2 CH₃OH → [vacancy] + ZrF₂(OCH₃)₂ + 2 HF.", "r²SCAN+rVV10": 4.28, "HSE06-D3(BJ)": 3.83, "rev-vdW-DF2": 3.33, "RPBE": 1.57, "ωB97M-V": 4.28}, {"member": "β-ZrF₄(100) with one added ZrF₄ unit", "note": "[surface] + 2 CH₃OH → [vacancy] + ZrF₂(OCH₃)₂ + 2 HF. It starts from a rebuilt surface, 0.06 eV below the prepared one in r²SCAN+rVV10, in which the Zr atom has 6 F as neighbours. HSE06-D3(BJ), rev-vdW-DF2 and above all RPBE put the prepared surface below the rebuilt one, which shifts their values wherever only one side is rebuilt.", "r²SCAN+rVV10": 2.93, "HSE06-D3(BJ)": 2.27, "rev-vdW-DF2": 1.98, "RPBE": 0.05, "ωB97M-V": 2.9}]}, {"quantity": "the energy to take up the last ligand from another reagent, in eV", "methods_and_checks": ["A model of a step in thermal atomic layer etching. Materials and reagents are varied systematically, so this pair needn't be a known or workable etch. Each value is the energy of its equation's right side less the left, so a large positive one is a very unfavourable step. What isn't in square brackets is a gas. Each gas is the one written molecule, though some would condense or form dimers, as those of Al and Ga do strongly. Plane-wave PAW DFT, with no zero-point terms. Learned potentials proposed the structures, r²SCAN+rVV10 converged them, and any other method is a single point on those. RPBE has no dispersion term, so can put a state that dispersion binds, as it does a large adsorbed molecule, far too high. This sort missed our check against the temperatures at which chlorosilanes and TiCl₄ begin to etch fluoride powders, which tests only an order. Over 17 cases, the energy of an atom's whole removal from one flat face in r²SCAN+rVV10 put 28 of 38 like pairs (74%) in the measured order, where the mark was 75% and chance gives 50%. Those cases rest on seven slabs, and no other ligand or sort of surface was tested. With two or more ligands on the atom, one search alone can miss a far lower form. "], "members": [{"member": "amorphous ZrF₄", "note": "[Zr with 1 OCH₃] + Si(CH₃)₃(OCH₃) → [Zr with 2 OCH₃] + SiF(CH₃)₃. Its own record lists a doubt.", "r²SCAN+rVV10": -0.33, "HSE06-D3(BJ)": -0.39, "rev-vdW-DF2": -0.33, "RPBE": -0.11, "ωB97M-V": -0.29}, {"member": "β-ZrF₄(-111)", "note": "[Zr with 1 OCH₃] + Si(CH₃)₃(OCH₃) → [Zr with 2 OCH₃] + SiF(CH₃)₃.", "r²SCAN+rVV10": -0.25, "HSE06-D3(BJ)": -0.2, "rev-vdW-DF2": -0.2, "RPBE": 0.13, "ωB97M-V": -0.23}, {"member": "β-ZrF₄(100)", "note": "[Zr with 1 OCH₃] + Si(CH₃)₃(OCH₃) → [Zr with 2 OCH₃] + SiF(CH₃)₃.", "r²SCAN+rVV10": -0.26, "HSE06-D3(BJ)": -0.24, "rev-vdW-DF2": -0.24, "RPBE": -0.05, "ωB97M-V": -0.25}, {"member": "β-ZrF₄(100) with one added ZrF₄ unit", "note": "[Zr with 1 OCH₃] + Si(CH₃)₃(OCH₃) → [Zr with 2 OCH₃] + SiF(CH₃)₃. It starts from a rebuilt surface, 0.06 eV below the prepared one in r²SCAN+rVV10, in which the Zr atom has 6 F as neighbours. HSE06-D3(BJ), rev-vdW-DF2 and above all RPBE put the prepared surface below the rebuilt one, which shifts their values wherever only one side is rebuilt.", "r²SCAN+rVV10": -0.42, "HSE06-D3(BJ)": -0.43, "rev-vdW-DF2": -0.42, "RPBE": -0.35, "ωB97M-V": -0.41}], "agreement": {"margin": 0.03, "all methods but RPBE": {"on_each_member's_sign": {"agree": 4, "disagree": 0}, "on_each_pair's_order": {"agree": 5, "disagree": 0, "too_close_to_tell": 1}}, "all methods": {"on_each_member's_sign": {"agree": 3, "disagree": 1}, "on_each_pair's_order": {"agree": 5, "disagree": 0, "too_close_to_tell": 1}}, "HSE06-D3(BJ) against r²SCAN+rVV10": {"on_each_member's_sign": {"agree": 4, "disagree": 0}, "on_each_pair's_order": {"agree": 5, "disagree": 0, "too_close_to_tell": 1}, "mean_difference": 0.0, "mean_absolute_difference_as_percent_of_the_mean_size": 11.1, "mean_absolute_difference_in_changes_between_members_as_percent_of_their_mean_size": 62.1}, "rev-vdW-DF2 against r²SCAN+rVV10": {"on_each_member's_sign": {"agree": 4, "disagree": 0}, "on_each_pair's_order": {"agree": 5, "disagree": 0, "too_close_to_tell": 1}, "mean_difference": 0.0175, "mean_absolute_difference_as_percent_of_the_mean_size": 5.6, "mean_absolute_difference_in_changes_between_members_as_percent_of_their_mean_size": 29.3}, "ωB97M-V against r²SCAN+rVV10": {"on_each_member's_sign": {"agree": 4, "disagree": 0}, "on_each_pair's_order": {"agree": 5, "disagree": 0, "too_close_to_tell": 1}, "mean_difference": 0.02, "mean_absolute_difference_as_percent_of_the_mean_size": 6.3, "mean_absolute_difference_in_changes_between_members_as_percent_of_their_mean_size": 17.2}, "RPBE against r²SCAN+rVV10": {"on_each_member's_sign": {"agree": 3, "disagree": 1}, "on_each_pair's_order": {"agree": 5, "disagree": 0, "too_close_to_tell": 1}, "mean_difference": 0.22, "mean_absolute_difference_as_percent_of_the_mean_size": 69.8, "mean_absolute_difference_in_changes_between_members_as_percent_of_their_mean_size": 162.1}}}, {"quantity": "the energy of the whole removal from this site by that reagent, in eV", "methods_and_checks": ["A model of a step in thermal atomic layer etching. Materials and reagents are varied systematically, so this pair needn't be a known or workable etch. Each value is the energy of its equation's right side less the left, so a large positive one is a very unfavourable step. What isn't in square brackets is a gas. Each gas is the one written molecule, though some would condense or form dimers, as those of Al and Ga do strongly. Plane-wave PAW DFT, with no zero-point terms. Learned potentials proposed the structures, r²SCAN+rVV10 converged them, and any other method is a single point on those. RPBE has no dispersion term, so can put a state that dispersion binds, as it does a large adsorbed molecule, far too high. This sort missed our check against the temperatures at which chlorosilanes and TiCl₄ begin to etch fluoride powders, which tests only an order. Over 17 cases, the energy of an atom's whole removal from one flat face in r²SCAN+rVV10 put 28 of 38 like pairs (74%) in the measured order, where the mark was 75% and chance gives 50%. Those cases rest on seven slabs, and no other ligand or sort of surface was tested. With two or more ligands on the atom, one search alone can miss a far lower form. "], "members": [{"member": "amorphous ZrF₄", "note": "[surface] + 2 Si(CH₃)₃(OCH₃) → [vacancy] + ZrF₂(OCH₃)₂ + 2 SiF(CH₃)₃. Its own record lists a doubt.", "r²SCAN+rVV10": 2.72, "HSE06-D3(BJ)": 2.45, "rev-vdW-DF2": 2.15, "ωB97M-V": 2.73}, {"member": "β-ZrF₄(-111)", "note": "[surface] + 2 Si(CH₃)₃(OCH₃) → [vacancy] + ZrF₂(OCH₃)₂ + 2 SiF(CH₃)₃.", "r²SCAN+rVV10": 2.49, "HSE06-D3(BJ)": 2.13, "rev-vdW-DF2": 1.79, "RPBE": 0.22, "ωB97M-V": 2.5}, {"member": "β-ZrF₄(100)", "note": "[surface] + 2 Si(CH₃)₃(OCH₃) → [vacancy] + ZrF₂(OCH₃)₂ + 2 SiF(CH₃)₃.", "r²SCAN+rVV10": 3.19, "HSE06-D3(BJ)": 2.81, "rev-vdW-DF2": 2.33, "RPBE": 0.34, "ωB97M-V": 3.24}, {"member": "β-ZrF₄(100) with one added ZrF₄ unit", "note": "[surface] + 2 Si(CH₃)₃(OCH₃) → [vacancy] + ZrF₂(OCH₃)₂ + 2 SiF(CH₃)₃. It starts from a rebuilt surface, 0.06 eV below the prepared one in r²SCAN+rVV10, in which the Zr atom has 6 F as neighbours. HSE06-D3(BJ), rev-vdW-DF2 and above all RPBE put the prepared surface below the rebuilt one, which shifts their values wherever only one side is rebuilt.", "r²SCAN+rVV10": 1.84, "HSE06-D3(BJ)": 1.25, "ωB97M-V": 1.87}]}]}